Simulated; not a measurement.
{"material": "amorphous Si₀.₇Zr₀.₃O₁.₄₅N₀.₃₆ on monolayer WSe₂", "family": "amorphous insulators on monolayer channels", "design": {"channel": "WSe2", "host": "Si", "guest": "Zr", "share": 0.3, "nitrogen": 0.2}, "what": "one periodic stack of amorphous Si₀.₇Zr₀.₃O₁.₄₅N₀.₃₆ and monolayer WSe₂, with two interfaces", "formula": "W12Zr14H8N18O71Se24Si33", "method": "A stack is periodic, with one perfect trigonal prismatic sheet of 12 formula units between the two faces of a film of the insulator. The film was melted and quenched alone by the learned potential PET-MAD, with every mass set to 25 u, and four hydrogens on each face, which extra anions balance (two H₂O in an oxide). Restraints kept it within 21 Å, the anions apart, and each hydrogen on an anion near its face. That potential, with D3's dispersion, laid the sheet on the film and set the stack's height. Then r²SCAN+rVV10 relaxed its atoms for up to about eight steps at Γ, and r²SCAN at one other k-point lined up the sheet and the film's middle by the potentials at their atoms. The insulator's edges are medians over 6 cells of the glass alone, which PET-MAD quenched and r²SCAN relaxed. They are from PBE0 with 1/ε∞ of exact exchange, in one snapshot of PET-MAD's zero-point and 300 K vibrations. The sheet is cut from the 2H crystal, as r²SCAN+rVV10 relaxes that. Its edges are the free sheet's in HSE06, each moved as spin–orbit coupling moves r²SCAN's. The code is our DFT code, but for the crystal, the spin–orbit shifts and the glass's ε∞, which are VASP's.", "check_against_measurements": {"summary": "This method failed its check, against 20 barriers for holes by photoemission on MoS₂ and WS₂ of one or more layers. A change of insulator was 1.31 eV off (root mean square), where 0.5 was allowed and predicting no change gives 1.28. The values were 1.0 eV off, and the worst, one each of TiO₂ and ZnO, 2.5 eV. Three changes of channel on silica were 0.95 eV off, against 0.57. Six conduction edges by internal photoemission were from 0.4 eV too low to 1.4 eV too high. These figures are from before hydrogen was tethered to the anions in the melt. The channel's gap, which the barrier for electrons subtracts, is unchecked, as are the density, the permittivity and the bonds.", "properties": {}}, "caveats": ["The barriers rest on the dipoles of the film's faces, which the potential and the assumed amount of hydrogen set, and the standard errors leave that out. The potential feels no long-range field, and nothing keeps a film unpolarised. So a stack's barriers are for the film's middle, between faces whose own can differ by 2 eV. An insulator that is grown on a sheet may meet it quite differently, and its screening of the sheet's gap isn't included.", "A stack has a gap if r²SCAN gives it over 0.3 eV at its one k-point. The others are averaged in, and the mean is unsound if they are the majority.", "By our own rule, a cell is partly crystallised if its cations' strongest Bragg peak is over half a perfect crystal's. Glassy ones have 0.15 to 0.4 of it, and some lie between.", "The hybrid's gaps of these glasses can miss those of real films by about 2 eV either way. Silica's is 9.9 eV against a measured 8.9 (Afanas'ev and Stesmans, 2000).", "The quick quench leaves defects in some films, such as molecules of water, or silicon with under four anions."], "against_photoemission": "This very pair wasn't compared. In the check's SiO₂ on multilayer WSe₂, the insulator's conduction edge over the channel's valence edge is 0.41 eV below one group's measured value. Nitrogen moves the valence edge, and this design may miss by another amount.", "this_stack": {"electron_barrier_ev": 1.397, "hole_barrier_ev": 3.329, "r2scan_gap_at_one_k_point_ev": 2.247}, "mean_of_all_stacks": {"electron_barrier_ev": 1.341, "hole_barrier_ev": 3.385, "percent_with_a_gap": 93.75}, "partly_crystallised": false, "strongest_bragg_peak_of_the_cations": 0.181, "closest_pair_across_without_hydrogen": {"atoms": "Se–O", "angstrom": 3.03}, "hydrogens_on_no_anion": 0, "oxygens_with_two_or_more_hydrogens": 0, "silicons_with_under_four_anions": 2, "quench_ps": 13.8, "structure_from_learned_potential": {"lattice_angstrom": [[11.424, 0.0, 0.0], [-5.712, 9.894, 0.0], [0.0, 0.0, 27.421]], "sites_fractional": [["W", 0.1629, 0.665, 0.0508], ["Se", 0.8278, 0.3294, 0.9912], ["Se", 0.8306, 0.3336, 0.1103], ["W", 0.3292, 0.9976, 0.0517], ["Se", 0.9969, 0.6656, 0.9899], ["Se", 0.9951, 0.6645, 0.1112], ["W", 0.1623, 0.165, 0.0506], ["Se", 0.8302, 0.8325, 0.9897], ["Se", 0.8288, 0.8311, 0.1112], ["W", 0.3288, 0.4981, 0.0501], ["Se", 0.9958, 0.1641, 0.9899], ["Se", 0.9959, 0.1651, 0.1115], ["W", 0.4957, 0.8312, 0.0511], ["Se", 0.1622, 0.4986, 0.9896], ["Se", 0.1628, 0.498, 0.1113], ["W", 0.4951, 0.3315, 0.0503], ["Se", 0.1641, 0.9984, 0.9904], ["Se", 0.1618, 0.9985, 0.1117], ["W", 0.6622, 0.6657, 0.0499], ["Se", 0.3289, 0.331, 0.9892], ["Se", 0.3292, 0.3321, 0.1111], ["W", 0.8296, 0.9983, 0.0508], ["Se", 0.4953, 0.6656, 0.9893], ["Se", 0.4958, 0.6641, 0.1111], ["W", 0.6618, 0.1633, 0.0517], ["Se", 0.3297, 0.8321, 0.9905], ["Se", 0.3291, 0.8308, 0.1121], ["W", 0.8293, 0.4996, 0.0502], ["Se", 0.4953, 0.1626, 0.9912], ["Se", 0.4965, 0.1664, 0.112], ["W", 0.9962, 0.8319, 0.0507], ["Se", 0.662, 0.4982, 0.9895], ["Se", 0.6619, 0.4992, 0.1102], ["W", 0.9971, 0.3312, 0.0505], ["Se", 0.6623, 0.9978, 0.9906], ["Se", 0.6633, 0.9977, 0.112], ["O", 0.2579, 0.9153, 0.3667], ["Si", 0.099, 0.7893, 0.3692], ["O", 0.2094, 0.2382, 0.6629], ["N", 0.5767, 0.9119, 0.8208], ["O", 0.2236, 0.0409, 0.5914], ["O", 0.8194, 0.9906, 0.8573], ["O", 0.1122, 0.0865, 0.4228], ["O", 0.2919, 0.8519, 0.5959], ["Zr", 0.9413, 0.3604, 0.8455], ["N", 0.0727, 0.6383, 0.345], ["Si", 0.4377, 0.9335, 0.8159], ["O", 0.3295, 0.7111, 0.2706], ["O", 0.8366, 0.1794, 0.7977], ["O", 0.4745, 0.362, 0.6135], ["O", 0.7095, 0.4102, 0.5249], ["Si", 0.2709, 0.7628, 0.5481], ["Si", 0.4777, 0.8371, 0.2836], ["Zr", 0.707, 0.6689, 0.7245], ["O", 0.4498, 0.037, 0.8604], ["O", 0.4474, 0.0805, 0.6381], ["O", 0.5519, 0.4558, 0.3878], ["O", 0.5787, 0.597, 0.8674], ["O", 0.7835, 0.4759, 0.2056], ["O", 0.7912, 0.6257, 0.4303], ["Zr", 0.5599, 0.3107, 0.3287], ["N", 0.712, 0.6133, 0.5828], ["O", 0.5809, 0.7526, 0.7329], ["N", 0.8679, 0.4615, 0.8853], ["O", 0.2917, 0.8494, 0.5001], ["O", 0.072, 0.9847, 0.5136], ["Zr", 0.1377, 0.0829, 0.3529], ["Zr", 0.5615, 0.7038, 0.8148], ["Si", 0.1824, 0.0887, 0.4742], ["O", 0.436, 0.0123, 0.7663], ["N", 0.9232, 0.3814, 0.5824], ["Si", 0.5788, 0.1939, 0.8587], ["N", 0.9073, 0.4155, 0.2812], ["N", 0.4162, 0.5669, 0.3462], ["Zr", 0.5377, 0.4143, 0.8392], ["O", 0.3533, 0.4858, 0.5219], ["Si", 0.5704, 0.5258, 0.6131], ["O", 0.6251, 0.1781, 0.7089], ["N", 0.622, 0.2563, 0.2685], ["Si", 0.8756, 0.7758, 0.3084], ["O", 0.0496, 0.1324, 0.5863], ["O", 0.7853, 0.8029, 0.794], ["O", 0.9569, 0.8797, 0.6012], ["Zr", 0.0643, 0.7292, 0.6909], ["Si", 0.8971, 0.9303, 0.8239], ["Si", 0.3973, 0.9976, 0.4792], ["Zr", 0.2353, 0.5899, 0.326], ["O", 0.3806, 0.7133, 0.5506], ["O", 0.1136, 0.3698, 0.4796], ["Si", 0.0762, 0.0078, 0.5716], ["Si", 0.8704, 0.266, 0.6252], ["O", 0.1363, 0.4099, 0.3086], ["Si", 0.06, 0.1715, 0.6435], ["O", 0.9415, 0.5108, 0.4514], ["O", 0.8578, 0.8591, 0.2639], ["O", 0.5802, 0.7752, 0.2854], ["O", 0.3499, 0.4666, 0.7163], ["O", 0.7491, 0.109, 0.2972], ["Si", 0.5231, 0.1749, 0.7527], ["O", 0.3394, 0.304, 0.8397], ["Si", 0.5828, 0.0863, 0.6595], ["Si", 0.566, 0.643, 0.3145], ["O", 0.3065, 0.0637, 0.4632], ["N", 0.5284, 0.9669, 0.2432], ["Zr", 0.9464, 0.1625, 0.7386], ["Si", 0.9138, 0.5407, 0.3164], ["Si", 0.7146, 0.5689, 0.3793], ["N", 0.8978, 0.752, 0.6911], ["O", 0.1191, 0.6327, 0.5496], ["O", 0.9827, 0.0286, 0.677], ["Zr", 0.9422, 0.3411, 0.4539], ["Si", 0.7806, 0.3583, 0.24], ["O", 0.9058, 0.6686, 0.5119], ["O", 0.7343, 0.8351, 0.6605], ["O", 0.2999, 0.7881, 0.8178], ["Zr", 0.3994, 0.3435, 0.6825], ["O", 0.0797, 0.543, 0.8252], ["O", 0.2023, 0.4939, 0.5974], ["Si", 0.3496, 0.5665, 0.57], ["O", 0.0548, 0.2951, 0.8771], ["N", 0.7601, 0.4666, 0.3496], ["Si", 0.7737, 0.5634, 0.5415], ["Zr", 0.9387, 0.2562, 0.3179], ["O", 0.0061, 0.06, 0.7902], ["O", 0.0239, 0.1342, 0.3225], ["Si", 0.6572, 0.1249, 0.256], ["Si", 0.7266, 0.0514, 0.8352], ["O", 0.5114, 0.0918, 0.518], ["O", 0.2442, 0.2359, 0.4986], ["Si", 0.8947, 0.8706, 0.6555], ["N", 0.0212, 0.8685, 0.3414], ["O", 0.0831, 0.7178, 0.7616], ["Si", 0.173, 0.6655, 0.789], ["O", 0.7653, 0.2206, 0.212], ["O", 0.5678, 0.3038, 0.893], ["Zr", 0.1481, 0.2385, 0.8309], ["N", 0.9685, 0.243, 0.6645], ["O", 0.2196, 0.6008, 0.7444], ["O", 0.7929, 0.2065, 0.4933], ["Si", 0.9304, 0.6446, 0.4548], ["O", 0.764, 0.0105, 0.7274], ["O", 0.2037, 0.9117, 0.6732], ["Si", 0.0734, 0.5224, 0.5943], ["O", 0.0578, 0.7689, 0.4278], ["Si", 0.2571, 0.3769, 0.4822], ["O", 0.5977, 0.5355, 0.6738], ["O", 0.4583, 0.9698, 0.4294], ["N", 0.5975, 0.2682, 0.8033], ["Si", 0.4215, 0.9751, 0.3731], ["N", 0.7229, 0.6963, 0.3426], ["O", 0.3185, 0.4112, 0.4271], ["O", 0.5521, 0.5115, 0.2797], ["O", 0.8934, 0.6536, 0.2831], ["O", 0.4606, 0.8812, 0.3397], ["O", 0.4669, 0.5857, 0.6069], ["O", 0.4293, 0.2294, 0.7286], ["O", 0.5558, 0.9326, 0.6707], ["N", 0.7058, 0.1635, 0.6167], ["O", 0.494, 0.1315, 0.357], ["O", 0.3405, 0.2785, 0.3478], ["O", 0.6081, 0.5427, 0.7781], ["O", 0.3706, 0.5658, 0.8038], ["O", 0.0609, 0.5945, 0.6441], ["Si", 0.6509, 0.8852, 0.6973], ["N", 0.1245, 0.3335, 0.7732], ["N", 0.7186, 0.1706, 0.8743], ["Si", 0.3951, 0.4272, 0.3764], ["O", 0.0019, 0.9153, 0.8605], ["O", 0.9215, 0.2813, 0.3862], ["Si", 0.2662, 0.4898, 0.7578], ["Si", 0.2923, 0.974, 0.6247], ["Zr", 0.6907, 0.2325, 0.5435], ["H", 0.4652, 0.9513, 0.2149], ["H", 0.8431, 0.565, 0.2191], ["H", 0.7923, 0.8879, 0.2684], ["H", 0.626, 0.5353, 0.2572], ["H", 0.9216, 0.5635, 0.8869], ["H", 0.7826, 0.4249, 0.9054], ["H", 0.9676, 0.8749, 0.8919], ["H", 0.7114, 0.1432, 0.9102]]}, "structure_after_r2scan": {"lattice_angstrom": [[11.424, 0.0, 0.0], [-5.712, 9.894, 0.0], [0.0, 0.0, 27.421]], "sites_fractional": [["W", 0.1512, 0.6553, 0.0496], ["Se", 0.817, 0.3204, 0.9896], ["Se", 0.8191, 0.324, 0.1096], ["W", 0.3177, 0.9883, 0.0502], ["Se", 0.9853, 0.6565, 0.9887], ["Se", 0.984, 0.6553, 0.1103], ["W", 0.151, 0.1554, 0.0495], ["Se", 0.8185, 0.8229, 0.9884], ["Se", 0.8173, 0.8213, 0.1104], ["W", 0.3178, 0.4891, 0.0492], ["Se", 0.9842, 0.1547, 0.9885], ["Se", 0.9848, 0.1558, 0.1107], ["W", 0.4841, 0.8216, 0.0498], ["Se", 0.151, 0.4891, 0.9883], ["Se", 0.1514, 0.4885, 0.1104], ["W", 0.4846, 0.3219, 0.0491], ["Se", 0.1521, 0.989, 0.9888], ["Se", 0.1507, 0.9891, 0.1107], ["W", 0.6507, 0.6558, 0.049], ["Se", 0.3177, 0.3219, 0.9882], ["Se", 0.3183, 0.3226, 0.11], ["W", 0.8185, 0.9889, 0.0498], ["Se", 0.484, 0.6561, 0.9882], ["Se", 0.4844, 0.6548, 0.1104], ["W", 0.6506, 0.1545, 0.0503], ["Se", 0.3179, 0.8223, 0.9889], ["Se", 0.3177, 0.8214, 0.1109], ["W", 0.8175, 0.4896, 0.0491], ["Se", 0.4837, 0.1533, 0.9893], ["Se", 0.4847, 0.1562, 0.111], ["W", 0.9848, 0.8225, 0.0497], ["Se", 0.6507, 0.4893, 0.9881], ["Se", 0.6503, 0.4893, 0.1097], ["W", 0.9854, 0.3219, 0.0494], ["Se", 0.6511, 0.9881, 0.9892], ["Se", 0.6515, 0.9882, 0.1109], ["O", 0.262, 0.9141, 0.3675], ["Si", 0.1024, 0.7911, 0.3701], ["O", 0.2127, 0.2397, 0.6633], ["N", 0.58, 0.9152, 0.8205], ["O", 0.2277, 0.0421, 0.5906], ["O", 0.8232, 0.9938, 0.8566], ["O", 0.1095, 0.0892, 0.4231], ["O", 0.2983, 0.8548, 0.5961], ["Zr", 0.9467, 0.362, 0.8451], ["N", 0.0741, 0.6388, 0.3466], ["Si", 0.4413, 0.9373, 0.8155], ["O", 0.3315, 0.7122, 0.2729], ["O", 0.8394, 0.1819, 0.7972], ["O", 0.4773, 0.3658, 0.6138], ["O", 0.7124, 0.415, 0.5247], ["Si", 0.2741, 0.7657, 0.5481], ["Si", 0.4804, 0.8383, 0.2856], ["Zr", 0.7102, 0.6718, 0.7254], ["O", 0.453, 0.0412, 0.8596], ["O", 0.4508, 0.0832, 0.6382], ["O", 0.5536, 0.4577, 0.3891], ["O", 0.5826, 0.6022, 0.8665], ["O", 0.7883, 0.4767, 0.2047], ["O", 0.7951, 0.6266, 0.431], ["Zr", 0.561, 0.3143, 0.3285], ["N", 0.7175, 0.6174, 0.5843], ["O", 0.583, 0.7546, 0.7328], ["N", 0.8719, 0.4641, 0.8839], ["O", 0.2929, 0.8521, 0.5], ["O", 0.073, 0.9851, 0.5135], ["Zr", 0.1395, 0.0851, 0.3533], ["Zr", 0.5618, 0.7076, 0.8148], ["Si", 0.1813, 0.0898, 0.4739], ["O", 0.4398, 0.0148, 0.7655], ["N", 0.9282, 0.3841, 0.5818], ["Si", 0.5832, 0.1973, 0.8581], ["N", 0.9108, 0.4181, 0.2819], ["N", 0.4193, 0.569, 0.3474], ["Zr", 0.5427, 0.4185, 0.8396], ["O", 0.3573, 0.4872, 0.5221], ["Si", 0.5736, 0.5297, 0.6135], ["O", 0.6302, 0.1815, 0.7087], ["N", 0.6258, 0.2616, 0.269], ["Si", 0.8783, 0.7777, 0.3095], ["O", 0.053, 0.1337, 0.5862], ["O", 0.7876, 0.805, 0.7937], ["O", 0.9608, 0.8811, 0.6014], ["Zr", 0.0683, 0.7308, 0.6916], ["Si", 0.9, 0.933, 0.8234], ["Si", 0.3966, 0.0007, 0.479], ["Zr", 0.237, 0.5905, 0.3279], ["O", 0.3833, 0.7155, 0.5493], ["O", 0.1147, 0.3711, 0.4814], ["Si", 0.0795, 0.0091, 0.5716], ["Si", 0.8744, 0.2673, 0.624], ["O", 0.1393, 0.4117, 0.3096], ["Si", 0.0637, 0.1729, 0.6435], ["O", 0.9472, 0.5149, 0.4527], ["O", 0.8611, 0.8612, 0.265], ["O", 0.5831, 0.7762, 0.2863], ["O", 0.3508, 0.4691, 0.7166], ["O", 0.75, 0.1137, 0.3], ["Si", 0.5272, 0.1777, 0.7524], ["O", 0.3441, 0.3107, 0.8376], ["Si", 0.5866, 0.0889, 0.6594], ["Si", 0.569, 0.6446, 0.3157], ["O", 0.3048, 0.0644, 0.4616], ["N", 0.5291, 0.9696, 0.246], ["Zr", 0.949, 0.1656, 0.7386], ["Si", 0.9157, 0.5417, 0.3175], ["Si", 0.7169, 0.5694, 0.3803], ["N", 0.9006, 0.7528, 0.6913], ["O", 0.1224, 0.6362, 0.5499], ["O", 0.9869, 0.03, 0.6772], ["Zr", 0.9428, 0.3427, 0.4559], ["Si", 0.7843, 0.3607, 0.2402], ["O", 0.9101, 0.6732, 0.5127], ["O", 0.7394, 0.8385, 0.661], ["O", 0.3037, 0.7917, 0.8175], ["Zr", 0.4028, 0.3473, 0.6831], ["O", 0.0849, 0.5469, 0.826], ["O", 0.2068, 0.4974, 0.5973], ["Si", 0.3536, 0.5699, 0.5697], ["O", 0.0557, 0.2925, 0.877], ["N", 0.7613, 0.4665, 0.3505], ["Si", 0.7777, 0.568, 0.5423], ["Zr", 0.9403, 0.2588, 0.3193], ["O", 0.0074, 0.0617, 0.7888], ["O", 0.0242, 0.1349, 0.3239], ["Si", 0.6585, 0.1282, 0.2579], ["Si", 0.7299, 0.0542, 0.8351], ["O", 0.5075, 0.0961, 0.5187], ["O", 0.2456, 0.2365, 0.4991], ["Si", 0.899, 0.8722, 0.6557], ["N", 0.0247, 0.8704, 0.3424], ["O", 0.0855, 0.7217, 0.7624], ["Si", 0.1758, 0.6687, 0.7895], ["O", 0.7674, 0.2209, 0.2138], ["O", 0.5705, 0.306, 0.8924], ["Zr", 0.1511, 0.2378, 0.8314], ["N", 0.9708, 0.2434, 0.6639], ["O", 0.2203, 0.603, 0.7444], ["O", 0.7887, 0.2086, 0.494], ["Si", 0.9348, 0.6482, 0.4557], ["O", 0.7661, 0.0128, 0.7279], ["O", 0.2055, 0.9133, 0.6728], ["Si", 0.0775, 0.525, 0.5944], ["O", 0.0621, 0.7727, 0.4289], ["Si", 0.2584, 0.3778, 0.483], ["O", 0.5992, 0.5399, 0.6741], ["O", 0.4638, 0.977, 0.4303], ["N", 0.6015, 0.2706, 0.8027], ["Si", 0.4257, 0.9785, 0.3736], ["N", 0.7252, 0.6968, 0.3437], ["O", 0.3177, 0.4119, 0.4276], ["O", 0.5528, 0.5107, 0.2813], ["O", 0.8968, 0.6557, 0.2848], ["O", 0.4673, 0.884, 0.3418], ["O", 0.4722, 0.5916, 0.6063], ["O", 0.4327, 0.2305, 0.7277], ["O", 0.5595, 0.9349, 0.6702], ["N", 0.7088, 0.167, 0.6164], ["O", 0.4948, 0.1333, 0.3561], ["O", 0.342, 0.2812, 0.3487], ["O", 0.61, 0.5427, 0.7776], ["O", 0.372, 0.5695, 0.8039], ["O", 0.0636, 0.5954, 0.6444], ["Si", 0.6542, 0.8876, 0.6975], ["N", 0.125, 0.3365, 0.7745], ["N", 0.7226, 0.1736, 0.8738], ["Si", 0.3968, 0.4288, 0.3775], ["O", 0.0079, 0.9206, 0.8588], ["O", 0.9266, 0.2872, 0.3879], ["Si", 0.2668, 0.4917, 0.7583], ["Si", 0.2959, 0.9759, 0.6246], ["Zr", 0.6869, 0.2349, 0.5439], ["H", 0.4687, 0.9525, 0.2167], ["H", 0.8516, 0.5672, 0.2157], ["H", 0.7933, 0.8873, 0.2684], ["H", 0.6207, 0.533, 0.2562], ["H", 0.9305, 0.5657, 0.8868], ["H", 0.7891, 0.4305, 0.9054], ["H", 0.9781, 0.8742, 0.8896], ["H", 0.7154, 0.1481, 0.9099]]}, "definitions": "The barrier for holes is the channel's valence edge less the insulator's, and that for electrons is the insulator's conduction edge less the channel's. By our own rule, the glass's valence edge passes over one filled level for every 20 anions, which in oxides usually puts it 0.2 to 0.7 eV under the highest, and with nitrogen can put it further. Its conduction edge passes over up to as many empty levels that are spread over fewer than ten atoms.", "run_times": ["r²SCAN and HSE06 on the channel in our DFT code, 2 runs (3 to 12 atoms): 24 to 45 s each on 16 vCPUs (AMD EPYC, Intel Xeon).", "melt, quench and vibrations of the glass with PET-MAD, 6 runs (113 atoms): 938 to 1,040 s each on 4 vCPUs (Intel Xeon).", "r²SCAN relaxation of the glass in our DFT code, 6 runs (113 atoms): 189 to 367 s each on 16 vCPUs (AMD EPYC).", "levels of the glass in our DFT code, once with HSE06 and twice with dielectric-dependent PBE0, 6 runs (113 atoms): 261 to 456 s each on 16 vCPUs (AMD EPYC, Intel Xeon).", "melt and quench of the film with PET-MAD, 16 runs (144 atoms): 1,112 to 2,999 s each on 4 vCPUs (AMD EPYC, Intel Xeon).", "relaxation of the sheet on the film with PET-MAD and D3, 16 runs (180 atoms): 383 to 967 s each on 4 vCPUs (AMD EPYC, Intel Xeon).", "r²SCAN+rVV10 relaxation of the stack in our DFT code, 16 runs (180 atoms): 77 to 222 s each on 16 vCPUs (AMD EPYC, Intel Xeon)."]}